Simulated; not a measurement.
{"formula": "KEuPSe4", "space_group": "P2_1/m", "property": "the f ion's valence, multiplet and levels, and the gap that they leave", "method": {"name": "the Hubbard-I limit, starting from the crystal as relaxed in r²SCAN+rVV10", "program": "Elk 10.2.4; Quantum ESPRESSO 7.5 for the free ion's tabulated level and orbital", "run_in": "PBEsol", "as_run": ["Hubbard-I limit, from all-electron PBEsol without spin in Elk, with Eu's 4f electrons held in its core. The model omits their mixing with the bands, and their crystal field. The count is changed on every Eu at once, so a dilute one's levels may differ."], "by_quantity": ["band gap: PBEsol with Hubbard-I f levels; probably, if the other bands' is wider than in PBEsol", "effective moment of the f ion: the free ion's multiplets, at 300 K", "valence of the f ion: Hubbard-I limit"], "in_general": "All-electron PBEsol holds the f electrons in the core. Half an electron more or fewer gives the energy to gain or lose one. The free ion's multiplets are added, scaled to the lanthanides' measured spectra and ionisation energies (NIST). Mixing, crystal field and relaxation are left out. The loss energy is within 0.4 eV of EuO's and Ce₂O₃'s measured gaps, the gain energy 1 eV under Eu₂O₃'s (arXiv:1203.6771, cond-mat/0503667). Elk gives the crystal's levels, Quantum ESPRESSO the free ion's level and orbital, and TRIQS its multiplets. Our own scripts integrate the orbital's repulsion, add these up and choose the valence.", "caveats": ["The f level, and any gap that it sets, moves by about 0.3 eV with the size of the sphere in which the f electrons are held."]}, "notes": ["Hubbard-I limit, from all-electron PBEsol without spin in Elk, with Eu's 4f electrons held in its core. The model omits their mixing with the bands, and their crystal field. The count is changed on every Eu at once, so a dilute one's levels may differ.", "The free ion's ground multiplet is ⁸S7/2, with g = 1.99 and a saturated moment of 7.0 μB, and the next lies 3.2 eV higher. Its effective moment at 300 K is 7.9 μB."], "structure": {"cell": {"a": 6.797, "b": 6.902, "c": 8.912, "beta": 107.77}, "sites": [["K", "2e", 0.2266, 0.25, 0.4308], ["Eu", "2e", 0.2715, 0.25, 0.9512], ["P", "2e", 0.702, 0.25, 0.8044], ["Se", "2e", 0.8787, 0.25, 0.0586], ["Se", "2e", 0.9021, 0.25, 0.6514], ["Se", "4f", 0.4938, 0.5042, 0.7583]], "relaxed_in": "r²SCAN+rVV10", "starting_structure": "a measured one from the Crystallography Open Database"}, "values": {"f_ion's_valence_in_the_Hubbard-I_limit": 2, "energy_to_lift_an_f_electron_into_the_empty_bands_in_the_Hubbard-I_limit_in_eV": 1.7, "energy_to_bring_an_electron_from_the_filled_bands_into_the_f_shell_in_the_Hubbard-I_limit_in_eV": null, "gap_in_the_Hubbard-I_limit_where_it_is_zero_or_a_4f_level_sets_it_in_eV": "1.7 (probably, if the other bands' is wider than in PBEsol)", "PBEsol_gap_of_the_bands_other_than_f_at_the_valence_in_the_Hubbard-I_limit_in_eV": 1.4, "free_f_ion's_effective_moment_at_300_K_in_μB": 7.9}, "notes_on_the_results": {"notes": ["Eu is divalent here, with seven 4f electrons. For each Eu, it would cost 1.7 eV to lift one into the empty bands. The cost of adding one to a divalent ion is too high to be calculated.", "With divalent Eu, the other bands have a gap of 1.4 eV, which PBEsol usually makes 1 to 2 eV too small. Since the other bands' true gap is wider, the smallest is probably that from 4f to the empty bands, here 1.7 eV."], "on_the_method": {"caveats": ["Since the other bands' true gap is wider, the smallest is probably that from 4f to the empty bands, here 1.7 eV."]}}, "run_times": {"this_calculation": ["Elk, PBEsol all-electron ground state with f electrons in the core, 2 runs (14 atoms): 4.2 to 5.5 min each on 16 vCPUs (AMD EPYC)."]}}